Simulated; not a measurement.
{"formula": "BP", "space_group": "F-43m", "property": "a dopant's or impurity's charge states, levels and formation energy", "of": {"defect": "Pb on B's site"}, "series": ["Guests on B's site in BP (F-43m)", "Pb on B's site in different crystals"], "results": {"r²SCAN": {"method": {"name": "r²SCAN supercell at one k-point, searched from several starting structures in PBEsol, corrected for its size, and set against HSE06's band edges, with the energies of the states that are stable or nearly so from a larger supercell of 128 atoms at four k-points", "program": "VASP 6.6.1 for the supercells and the alignment of the band edges, and our DFT code for the host's permittivities, gap in HSE06 and competing phases, with our own scripts for the search, the relaxations and the size correction", "known_error": "As it's run here, 16 levels of single donors were 0.12 eV from measured ones on average, or 39% of their mean depth. It gave no value for 4 more, which may be the harder ones. The tests of the method as it's run here weren't blind: the calculation, and our rules for which values count, were refined after results on those cases had been seen, though nothing was fitted to them. With earlier builds and no larger supercell, a blind test missed our pass mark on 20 donors, whose depths were 0.15 eV from measured ones on average (75% of the mean depth). Formation energies were checked only for 8 interstitial 3d metals in Si, and were 0.43 eV (16%) from measured ones on average, and mostly too low.", "formation_energies": "They are VASP's, all raised by 0.03 eV, which is our DFT code's difference from it on single points at a charge of +1, each with its own elements. That is because VASP's PAW files here are lighter."}, "values": {"host_band_gap_in_HSE06_eV": 1.96, "stable_charges": [1, 0], "further_charges_may_be_stable": true, "transition_levels": [{"charges": "+1/0", "above_valence_band_eV": 1.84, "below_conduction_band_eV": 0.12, "kind": "probably a shallow donor"}], "formation_energy_with_fermi_level_at_valence_band_top_eV": {"+1": 4.64, "0": 6.49}, "formation_energy_with_fermi_level_in_mid_gap_eV": 5.62, "growth_for_these_energies": {"favours_the_defect": "most", "chemical_potentials_from_elements_at_0_K_eV": {"Pb": -0.04, "B": -0.91}, "in_equilibrium_with": ["solid Pb₃P₂ from Alexandria", "solid PbP₇ from the Materials Project"]}, "unpaired_electrons": {"+1": 0, "0": 1}}, "bader_charges": {"method": "Bader's partition of r²SCAN's density in our DFT code, on VASP's structures and spins, in units of e. They are usually much smaller than formal charges.", "by_the_cell's_charge": {"+1": {"guest": 0.6, "atom_that_it_replaces": 0.68, "nearest_neighbours": [{"element": "P", "count": 4, "mean_charge": -0.88, "in_the_perfect_crystal": -0.68}]}, "0": {"guest": 0.55, "atom_that_it_replaces": 0.68, "nearest_neighbours": [{"element": "P", "count": 4, "mean_charge": -0.91, "in_the_perfect_crystal": -0.68}]}}}, "second_code": {"method": "Our DFT code repeated the stable states in r²SCAN as single points on VASP's structures and spins, with its own PAW files and its own energies of the elements. It then searched each for a lower electronic state, with the spin free and the atoms held. The structures, the band edges, any change in a larger supercell and any hydrogen-like estimate are taken from the first calculation, so those aren't checked.", "levels_above_valence_band": {"(+1/0)": {"VASP_eV": 1.84, "dft_eV": 1.84, "difference_as_percent_of_the_gap": 0.0}}, "formation_energy_from_the_elements_in_mid_gap": {"VASP_eV": 6.47, "dft_eV": 6.5, "difference_as_percent": 0.5}, "search_by_charge": {"+1": "It found no state more than 0.05 eV lower.", "0": "It found no state more than 0.05 eV lower."}}}, "HSE06": {"method": {"name": "HSE06 supercell at one k-point, with the atoms relaxed from where r²SCAN left them after a search in PBEsol, and corrected for its size, with r²SCAN's changes of energy in a larger supercell of 128 atoms at four k-points", "program": "Our DFT code, after the semilocal runs in VASP 6.6.1, with our own scripts for the search, the relaxations and the size correction", "known_error": "As it's run here, 19 levels of single donors were 0.10 eV from measured ones on average, or 32% of their mean depth. It gave no value for 1 more, which may be the harder ones. The tests of the method as it's run here weren't blind: the calculation, and our rules for which values count, were refined after results on those cases had been seen, though nothing was fitted to them. With an earlier build of VASP, no larger supercell and the atoms held, a blind test missed our pass mark on 20 donors, whose depths were 0.13 eV from measured ones on average (59% of the mean depth)."}, "values": {"stable_charges": null, "transition_levels": null}}, "DD-RSH-CAM": {"method": {"name": "DD-RSH-CAM supercell at one k-point, with the atoms relaxed from where r²SCAN left them after a search in PBEsol, and corrected for its size, with r²SCAN's changes of energy in a larger supercell of 128 atoms at four k-points", "program": "Our DFT code, after the semilocal runs in VASP 6.6.1, with our own scripts for the search, the relaxations and the size correction", "known_error": "As it's run here, 20 levels of single donors were 0.15 eV from measured ones on average, or 50% of their mean depth, and mostly too deep. The tests of the method as it's run here weren't blind: the calculation, and our rules for which values count, were refined after results on those cases had been seen, though nothing was fitted to them. With an earlier build of VASP, no larger supercell and the atoms held, a blind test missed our pass mark on 17 donors, whose depths were 0.19 eV from measured ones on average (79% of the mean depth)."}, "values": {"stable_charges": null, "transition_levels": null}}}, "agreement": "This defect has settled charges or levels only in r²SCAN, so no other functional confirms them.", "formation_energy_from_the_elements_in_mid_gap": {"about": "The guest comes from its element at 0 K, and any atom that it replaces returns to its own, so no compound limits their chemical potentials. The Fermi level is in the middle of HSE06's gap, and each method has its own lowest charge there. The elements have r²SCAN's structures and magnetic orders in each method, but for weak moments and moves worth under 0.05 eV, and any change that r²SCAN found in a larger supercell is added in each. Unless it's noted otherwise, the r²SCAN and rev-vdW-DF2 values are VASP's, shifted by our DFT code's difference from it on single points in r²SCAN. The HSE06 value comes from the same code and supercells as its levels, with no dispersion forces. The rev-vdW-DF2 value comes from single points in VASP on r²SCAN's structures and spins, at each charge within 0.5 eV of the lowest in r²SCAN. HSE06's and rev-vdW-DF2's formation energies haven't been checked against measurements.", "r²SCAN": {"program": "VASP, shifted towards our DFT code", "charge": 1, "energy_eV": 6.5}, "HSE06": {"no_value": "It isn't settled in this method."}, "rev-vdW-DF2": {"program": "VASP, shifted towards our DFT code", "charge": 1, "energy_eV": 6.57}, "agreement": {"on_the_sign": "they agree", "spread_eV": 0.07, "spread_as_percent_of_the_mean_size": 1}}, "explaining_quantities": {"about": "These are for the first supercell, and the charges that came out stable, except those whose energy is only an estimate. Each functional relaxes from the last one's structure, and stops once it's predicted to gain under 8 meV more (16 in r²SCAN, after its first step), so distances may be a few hundredths of an Å off its own minimum, or still the last one's. One k-point can split bonds that should be equal, by as much as 6% for a soft centre in a narrow gap, and so a splitting of that size doesn't show a real distortion. A guest's move off its site may be false too. Orbitals are Kohn–Sham ones at the supercell's one k-point, which misses the band edges, and count from that functional's own valence-band top with no correction for the cell's charge, so they aren't transition levels. The nearest atoms needn't all be bonded.", "host_band_edges_on_r²SCAN's_structure_with_the_mean_potentials_aligned": {"r²SCAN": {"valence_band_top_eV": 0.0, "conduction_band_bottom_eV": 1.44}, "HSE06": {"valence_band_top_eV": -0.38, "conduction_band_bottom_eV": 1.58}}, "host_static_permittivity_in_r²SCAN_principal_values": [8.8, 8.8, 8.8], "r²SCAN": {"moments_and_shares": "within VASP's atomic spheres", "nearest_atoms_of_the_replaced_atom_Å": {"P": [1.96, 1.96, 1.97, 1.97]}, "by_charge": {"+1": {"nearest_atoms_Å": {"P": [2.35, 2.35, 2.35, 2.35]}, "guest_off_its_site_Å": 0.08, "largest_move_of_a_host_atom_Å": 0.42, "the_cell's_moment_μB": 0, "highest_filled_orbital": {"eV": -0.13, "percent_on_the_guest": 8}, "lowest_empty_orbital": {"eV": 1.64, "percent_on_the_guest": 13}}, "0": {"nearest_atoms_Å": {"P": [2.37, 2.37, 2.38, 2.38]}, "guest_off_its_site_Å": 0.1, "largest_move_of_a_host_atom_Å": 0.46, "the_cell's_moment_μB": 1, "moment_on_the_guest_μB": 0.03, "highest_filled_orbital": {"eV": 1.46, "percent_on_the_guest": 14}, "lowest_empty_orbital": {"eV": 1.7, "percent_on_the_guest": 12}}}}, "HSE06": {"moments_and_shares": "Hirshfeld's and Voronoi's, in our DFT code", "nearest_atoms_of_the_replaced_atom_Å": {"P": [1.96, 1.96, 1.97, 1.97]}, "by_charge": {"+1": {"is_settled": false, "nearest_atoms_Å": {"P": [2.34, 2.34, 2.34, 2.34]}, "guest_off_its_site_Å": 0.07, "largest_move_of_a_host_atom_Å": 0.4, "the_cell's_moment_μB": 0, "highest_filled_orbital": {"eV": -0.22, "percent_on_the_guest": 6}, "lowest_empty_orbital": {"eV": 2.23, "percent_on_the_guest": 4}}, "0": {"is_settled": false, "nearest_atoms_Å": {"P": [2.36, 2.36, 2.36, 2.36]}, "guest_off_its_site_Å": 0.08, "largest_move_of_a_host_atom_Å": 0.44, "the_cell's_moment_μB": 1, "moment_on_the_guest_μB": 0.04, "highest_filled_orbital": {"eV": 1.76, "percent_on_the_guest": 5}, "lowest_empty_orbital": {"eV": 2.26, "percent_on_the_guest": 4}}}}, "DD-RSH-CAM": {"moments_and_shares": "Hirshfeld's and Voronoi's, in our DFT code", "nearest_atoms_of_the_replaced_atom_Å": {"P": [1.96, 1.96, 1.97, 1.97]}, "by_charge": {"+1": {"is_settled": false, "nearest_atoms_Å": {"P": [2.33, 2.33, 2.34, 2.34]}, "guest_off_its_site_Å": 0.07, "largest_move_of_a_host_atom_Å": 0.41, "the_cell's_moment_μB": 0, "highest_filled_orbital": {"eV": -0.22, "percent_on_the_guest": 5}, "lowest_empty_orbital": {"eV": 2.24, "percent_on_the_guest": 4}}, "0": {"is_settled": false, "nearest_atoms_Å": {"P": [2.37, 2.37, 2.37, 2.37]}, "guest_off_its_site_Å": 0.08, "largest_move_of_a_host_atom_Å": 0.44, "the_cell's_moment_μB": 1, "moment_on_the_guest_μB": 0.04, "highest_filled_orbital": {"eV": 1.62, "percent_on_the_guest": 5}, "lowest_empty_orbital": {"eV": 2.25, "percent_on_the_guest": 4}}}}}, "structure": {"host": {"relaxed_in": "r²SCAN", "relaxed_by": "our DFT code", "cell": {"a": 4.536}, "sites": [["B", "4a", 0, 0, 0], ["P", "4c", 0.25, 0.25, 0.25]], "starting_structure": "a measured one from the Crystallography Open Database"}, "defect_in_r²SCAN": {"supercell_vectors_Å": [[-6.804, 0.0, 6.804], [0.0, 6.804, 6.804], [-6.804, 6.804, 0.0]], "the_16_nearest_atoms_from_the_guest_by_charge_Å": {"+1": [["P", 1.38, -1.39, -1.29], ["P", -1.38, 1.39, -1.29], ["P", 1.32, 1.33, 1.42], ["P", -1.32, -1.33, 1.42], ["B", 0.0, -2.32, -2.23], ["B", 2.31, -0.01, -2.24], ["B", 0.0, 2.32, -2.23], ["B", -2.32, 0.01, -2.24], ["B", 2.3, 2.31, 0.07], ["B", -2.31, -2.31, 0.07], ["B", 2.31, -2.31, 0.09], ["B", -2.31, 2.31, 0.09], ["B", 2.3, -0.02, 2.38], ["B", -2.3, 0.02, 2.38], ["B", -0.02, 2.3, 2.38], ["B", 0.02, -2.3, 2.38]], "0": [["P", -1.4, 1.41, -1.29], ["P", 1.4, -1.41, -1.3], ["P", -1.33, -1.34, 1.45], ["P", 1.33, 1.34, 1.45], ["B", -2.32, 0.0, -2.21], ["B", 2.32, 0.0, -2.21], ["B", 0.0, 2.32, -2.21], ["B", 0.0, -2.32, -2.21], ["B", -2.3, -2.31, 0.1], ["B", 2.3, 2.31, 0.1], ["B", -2.31, 2.31, 0.12], ["B", 2.31, -2.31, 0.12], ["B", -2.3, 0.02, 2.4], ["B", 2.3, -0.02, 2.4], ["B", -0.02, 2.3, 2.4], ["B", 0.02, -2.3, 2.4]]}}}, "notes": {"on all the methods": ["Charges from +1 to −1 were calculated, in a supercell of 54 atoms whose images lie 9.6 Å apart. There, at one mean-value k-point, away from Γ, VASP relaxed 22 defect structures with PBEsol, and then, with r²SCAN, the best at each charge that the defect held. A relaxation stops, often at its first step in the second functional, once it is predicted to gain under 4 meV more in the first or 8 meV in the second (16 after its first step), and that gain is counted. One that runs out of steps may have up to 50 meV left. The size correction (after Kumagai and Oba) uses a static permittivity of 8.8. Of the structures in PBEsol, 12 began from random distortions, at charges of +1, 0 and −1. Where PBEsol left other forms near the best there, the lowest few were relaxed in r²SCAN too. That stage found no clearly lower state that is counted.", "At a charge of 0 the larger supercell changed the energy by far more than is usual, so the two cells may have relaxed to different structures, and the energies and levels there are less sure.", "Every value leaves out spin–orbit coupling, which in r²SCAN hardly changes the host's gap.", "The host was relaxed with its symmetry kept. On a coarser k-mesh that both codes took, VASP's gap with the supercell's PAW files differs from our DFT code's in HSE06 by −0.009 eV (−0.5%), and in DD-RSH-CAM by +0.012 eV (+0.6%).", "DD-RSH-CAM's share of exact exchange comes from the electronic permittivity in r²SCAN, and wasn't made self-consistent. Fitted to the screening in the random-phase approximation on r²SCAN's bands, its inverse range is 1.42 Å⁻¹.", "The search can still miss a lower structure. In 91 settled defects of a random sample, twelve further random starting structures at each charge that they held lowered the least energy at some Fermi level by over 0.1 eV in 11, in r²SCAN's first supercell. The median of those falls was 0.4 eV (17% of the gap), and the largest 1.9 eV. Counting unstable charges too, 27 of 424 states fell by over 0.1 eV. This record's values include no such further random structures.", "To scale any error here, 0.1 eV is 5.1% of this crystal's gap in HSE06. The tests and other runs of ours that the methods' notes cite mostly used earlier builds of the programs."], "on r²SCAN": ["Aligned by the mean electrostatic potential, HSE06's valence-band top lies 0.38 eV below r²SCAN's, and its conduction-band bottom 0.14 eV above r²SCAN's, whose gap is 1.44 eV with the supercell's settings. Unless it is said below, a deep level stays put while those edges move, so its depth changes by that edge's shift.", "With r²SCAN, VASP also relaxed the states that are stable or nearly so in a larger supercell, of 128 atoms whose images lie 12.8 Å apart, and corrected them likewise. That changed their energies by −0.41 eV at +1 and −0.48 eV at 0. In that cell they and the perfect crystal were last relaxed with four k-points in place of one, which by itself changed their energies by up to 0.01 eV, except that a state with a trapped or a widely spread carrier kept one, and takes that change from a state without it. The results include those changes, while the structures are the first cell's. Any other charge takes the change of the nearest one that was repeated. Counting from the valence-band top, the first cell alone gave (+1/0) shallow, about 0.055 eV from the conduction-band bottom by a hydrogen-like model. A still larger cell might move the formation energy by up to as much again, either way.", "At a charge of 0 the electron has a wide orbital made of the band's own states, so that electron's energy is counted from the conduction-band bottom, and moves with it from r²SCAN to HSE06.", "At a charge of +1, it has 4 P at 2.35 Å, where B had 4 P at 1.96 Å. At a charge of 0, with one unpaired electron and 46% of the atoms' spin on four P and one Pb, it has 4 P at 2.38 Å, where B had 4 P at 1.96 Å.", "Spin–orbit coupling is left out, and could move a level in the 6p shell of Pb by half an eV or more, though hardly one in its 6s shell. At a charge of −1 the extra electrons spread widely from each of the search's usual starting structures that settled in PBEsol, whose conduction band lies too low. So four distorted starting structures were relaxed again at a k-point where that band lies 0.20 eV higher. None gave a settled structure with those electrons localised in the gap. A DX centre isn't ruled out.", "With the Fermi level at the valence-band top, the formation energy is 8.85 eV at a charge of −1. By these runs that charge is never stable, and in a larger cell the defect may not keep it.", "The supercell's shape and volume were held, and the strain around this Pb reaches its images, so the formation energies may be too high or too low.", "The level (+1/0) is probably shallow, since nearly all of its depth is the correction for the cell's size.", "The chemical potentials rest on energies at 0 K in r²SCAN, by our DFT code, of the elements, the host and any competing phases, each relaxed within its symmetry and searched for lower magnetic states in small cells. Those phases were picked from lists of known and predicted crystals by earlier calculations and learned potentials' estimates, so one may have been missed. Unmeasured cells that seem to be only the host with a little of the guest weren't counted.", "The potentials depend on a compound of which our lists have no measured structure. If it isn't really so stable, the defect would usually cost less.", "Only the nearest neighbours are listed, so longer bonds may be left out."], "on HSE06": ["Our DFT code then relaxed the perfect cell and three of the defect's structures in HSE06, on the same lattice. The perfect cell's atoms hardly moved. The valence-band top is the perfect cell's highest level, moved by HSE06's step from its k-point to the true top, and the gap of 2.0 eV is HSE06's by our DFT code.", "At each structure's end our DFT code searched for a lower electronic state, with the net spin free. The atoms were held in that search, so it can miss a state that is lower only once they have moved. For the states that count it found none more than 0.03 eV lower.", "With r²SCAN, VASP also relaxed the states that are stable or nearly so in a larger supercell, of 128 atoms whose images lie 12.8 Å apart, and corrected them likewise. That changed their energies by −0.41 eV at +1 and −0.48 eV at 0. In that cell they and the perfect crystal were last relaxed with four k-points in place of one, which by itself changed their energies by up to 0.01 eV, except that a state with a trapped or a widely spread carrier kept one, and takes that change from a state without it. HSE06 wasn't run in that cell, and its energies at those charges are given the same changes. Any other charge takes the change of the nearest one that was repeated.", "Its levels in HSE06 aren't settled, since at a charge of 0 a carrier has a wide orbital, which in so small a cell gains up to 0.2 eV too much by exchange with itself.", "Counting from the valence-band top, the study from r²SCAN's energies, in the same gap, has (+1/0) at 1.84 eV.", "These further numbers aren't settled. By HSE06's own states, at +1, 0 and −1, (+1/0) lies 0.23 eV below the conduction-band bottom. The energy of so spread an electron depends on the cell. At its one k-point, the perfect crystal's lowest empty level lies 0.60 eV above the conduction-band bottom, and the electron gains up to 0.21 eV by exchange with itself."], "on DD-RSH-CAM": ["Our DFT code then relaxed the perfect cell and three of the defect's structures in DD-RSH-CAM, on the same lattice. The perfect cell's atoms hardly moved. The valence-band top is the perfect cell's highest level, moved by DD-RSH-CAM's step from its k-point to the true top, and the gap of 2.0 eV is DD-RSH-CAM's by our DFT code. DD-RSH-CAM's share of exact exchange falls from 100% at short range to 11% at long range, which is the inverse of the crystal's electronic permittivity, and is half way between at 0.3 Å.", "At each structure's end our DFT code searched for a lower electronic state, with the net spin free. The atoms were held in that search, so it can miss a state that is lower only once they have moved. For the states that count it found none more than 0.03 eV lower.", "With r²SCAN, VASP also relaxed the states that are stable or nearly so in a larger supercell, of 128 atoms whose images lie 12.8 Å apart, and corrected them likewise. That changed their energies by −0.41 eV at +1 and −0.48 eV at 0. In that cell they and the perfect crystal were last relaxed with four k-points in place of one, which by itself changed their energies by up to 0.01 eV, except that a state with a trapped or a widely spread carrier kept one, and takes that change from a state without it. DD-RSH-CAM wasn't run in that cell, and its energies at those charges are given the same changes. Any other charge takes the change of the nearest one that was repeated.", "Its levels in DD-RSH-CAM aren't settled, since at a charge of 0 a carrier has a wide orbital, which in so small a cell gains up to 0.2 eV too much by exchange with itself.", "Counting from the valence-band top, the study from r²SCAN's energies, in HSE06's gap of 2.0 eV, has (+1/0) at 1.84 eV. That puts (+1/0) 0.12 eV below HSE06's conduction-band bottom.", "These further numbers aren't settled. By DD-RSH-CAM's own states, at +1, 0 and −1, (+1/0) lies 0.30 eV below the conduction-band bottom. The energy of so spread an electron depends on the cell. At its one k-point, the perfect crystal's lowest empty level lies 0.59 eV above the conduction-band bottom, and the electron gains up to 0.25 eV by exchange with itself."]}, "run_times": ["HSE06 single point, with a search for lower states, in our DFT code (54 atoms): 39 s on 8 vCPUs (AMD EPYC).", "HSE06 relaxation, with a search for lower states, in our DFT code, 4 runs (54 atoms): 28 to 115 s each on 8 vCPUs (AMD EPYC, Intel Xeon).", "HSE06 band edges of the host in our DFT code (2 atoms): 4 s on 16 vCPUs (AMD EPYC).", "DD-RSH-CAM single point, with a search for lower states, in our DFT code (54 atoms): 41 s on 8 vCPUs (AMD EPYC).", "DD-RSH-CAM relaxation, with a search for lower states, in our DFT code, 4 runs (54 atoms): 19 to 93 s each on 8 vCPUs (AMD EPYC).", "DD-RSH-CAM band edges of the host in our DFT code (2 atoms): 5 s on 16 vCPUs (AMD EPYC).", "r²SCAN single point, with a search for lower states, in our DFT code, 3 runs (54 atoms): 22 to 56 s each on 8 vCPUs (AMD EPYC, Intel Xeon).", "r²SCAN single point of a reference in our DFT code, 2 runs (1 to 12 atoms): 4 to 6 s each on 8 vCPUs (AMD EPYC)."]}